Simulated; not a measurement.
{"formula": "Lu2CCl2", "space_group": "R-3m", "property": "infrared spectrum", "method": {"name": "r²SCAN+rVV10, from the harmonic vibrations at Γ and the Born charges, with the response to a field in r²SCAN", "program": "dft", "known_error": "In our tests of r²SCAN on 200 measured infrared and Raman lines of 41 crystals, half of the frequencies were within 1.6% and nine in ten within 7%, soft ones worst, but no intensity was compared with a measurement."}, "notes": ["By symmetry, the optical modes are 2A1g + 2Eg, seen in Raman spectra alone; and 2A2u + 2Eu, seen in infrared spectra alone.", "Only a few kinds of bond are examined in naming a mode's motion, so it may also stretch others.", "The lines are at their harmonic, transverse frequencies. Stability away from Γ wasn't calculated. Intensities are areas, averaged over directions and for a mole of the formula as it's written. A relative one has the largest as 100, and is null where symmetry forbids the line. Brackets give the direction of the field that is absorbed. Only the main shares of the kinetic energy are given.", "The remaining notes are on the crystal's structure and ground state.", "The gap in r²SCAN+rVV10 is typically 20 to 30% too narrow, by our tests."], "values": {"infrared_active_lines": 4, "strongest_line_cm-1": 357, "its_intensity_km_per_mol": 4401, "total_intensity_km_per_mol": 5741, "highest_polar_longitudinal_frequency_cm-1": 590, "lines": [{"frequency_cm-1": 92, "symmetry": "Eg", "relative_intensity": null, "raman_active": true, "kinetic_energy": "Lu 85%"}, {"frequency_cm-1": 142, "symmetry": "Eu (⊥ c)", "relative_intensity": 23, "raman_active": false, "kinetic_energy": "Cl 80%, Lu 18%"}, {"frequency_cm-1": 156, "symmetry": "A1g", "relative_intensity": null, "raman_active": true, "kinetic_energy": "Lu 72%, Cl 28%"}, {"frequency_cm-1": 159, "symmetry": "Eg", "relative_intensity": null, "raman_active": true, "kinetic_energy": "Cl 85%"}, {"frequency_cm-1": 243, "symmetry": "A2u (∥ c)", "relative_intensity": 2, "raman_active": false, "kinetic_energy": "Cl 83%, Lu 17%"}, {"frequency_cm-1": 280, "symmetry": "A1g", "relative_intensity": null, "raman_active": true, "kinetic_energy": "Cl 72%, Lu 28%"}, {"frequency_cm-1": 357, "symmetry": "Eu (⊥ c)", "relative_intensity": 100, "raman_active": false, "kinetic_energy": "C 96%", "motion": "stretches Lu–C"}, {"frequency_cm-1": 562, "symmetry": "A2u (∥ c)", "relative_intensity": 6, "raman_active": false, "kinetic_energy": "C 97%", "motion": "stretches Lu–C"}]}, "structure": {"cell": {"a": 3.577, "c": 27.098}, "sites": [["Lu", "6c", 0, 0, 0.3809], ["C", "3a", 0, 0, 0], ["Cl", "6c", 0, 0, 0.2223]], "relaxed_in": "r²SCAN+rVV10", "starting_structure": "a calculated one from the Materials Project"}, "ground_state": {"method": "r²SCAN+rVV10", "program": "dft", "energy_above_hull_meV_per_atom": 0, "magnetic_order": "none"}, "notes_on_the_results": {"notes": ["The Born charges, as means over directions and each element's atoms, are 3.46 for Lu, −4.18 for C and −1.38 for Cl. A line's dipole needn't follow from the mean Born charges, since their principal values run from 1.91 to 4.24 for Lu and from −5.40 to −1.72 for C."]}, "run_times": {"this_property": ["r²SCAN+rVV10 finite-difference Γ-point phonons with their ground state (5 atoms, 338 k-points): 16 s on 16 vCPUs (AMD EPYC).", "r²SCAN DFPT permittivity and Born charges with their ground state (5 atoms, 338 k-points, further k-points of its own for the field's response): 34 s on 16 vCPUs (AMD EPYC).", "Together these used 13 vCPU-minutes."]}}